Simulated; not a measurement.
{"formula": "CuWO4", "space_group": "P-1", "property": "the gap and the moments in a hybrid functional", "method": {"name": "a hybrid functional, starting from the crystal as relaxed in r²SCAN", "program": "dft", "settings": {"hybrid": "r2SCANh"}, "run_in": "r²SCANh", "as_run": ["The DFT code calculated the crystal as relaxed in r²SCAN, with no atom moved and in its magnetic order, in r²SCANh, which has 10% exact exchange at every range, with the rest of exchange and correlation from r²SCAN."], "in_general": "Bands and any moments are made self-consistent in the hybrid from the ground state's magnetic order, with atoms held and without spin–orbit coupling. The less a crystal screens, the more exact exchange it needs. In our tests against 125 nonmagnetic solids' measured gaps, HSE06 was mostly nearer where PBE0 gave under 5 eV, which averaged 0.5 too wide. PBE0 was nearer above. Beyond 6.5 eV both fell short. The DFT code gives the levels and the moments, and our own scripts find the band edges among them."}, "notes": ["The DFT code calculated the crystal as relaxed in r²SCAN, with no atom moved and in its magnetic order, in r²SCANh, which has 10% exact exchange at every range, with the rest of exchange and correlation from r²SCAN."], "structure": {"cell": {"a": 4.72, "b": 4.874, "c": 5.874, "alpha": 87.78, "beta": 82.03, "gamma": 86.96}, "sites": [["Cu", "2i", 0.0065, 0.2476, 0.3447], ["W", "2i", 0.4779, 0.2551, 0.8279], ["O", "2i", 0.2348, 0.9036, 0.3806], ["O", "2i", 0.2491, 0.4297, 0.649], ["O", "2i", 0.2832, 0.9485, 0.911], ["O", "2i", 0.2858, 0.4289, 0.1206]], "relaxed_in": "r²SCAN", "starting_structure": "a measured one from the Crystallography Open Database"}, "values": {"band_gap_by_r²SCANh_in_eV": 2.74}, "notes_on_the_results": {"notes": ["Band gap (r²SCANh): 2.74 eV, indirect. The least direct gap is 2.79 eV. That is in the zone of the magnetic cell, which is twice as large as the crystal's primitive cell and folds its bands. r²SCAN's own gap is 1.28 eV, and its least direct gap is 1.30 eV.", "Moments in r²SCANh: Cu 0.74 (0.68 before) μB, with a net moment of 0.00 μB per formula unit."]}, "run_times": {"this_calculation": ["r²SCANh single point with band energies (24 atoms, 32 k-points, bands at 5 k-points, spin-polarised): 3.4 min on 16 vCPUs (Intel Xeon)."]}}